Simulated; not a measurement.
{"formula": "BiPd2F8", "space_group": "C2/m", "property": "a calculation that gave no result", "of": {"calculation": "magnetocrystalline anisotropy", "settings": {"functional": "r2SCAN", "self-consistent": false}}, "method": {"name": "magnetocrystalline anisotropy, for the crystal as relaxed in r²SCAN+rVV10", "program": "dft"}, "notes": ["The remaining notes are on the crystal's structure and ground state.", "Without a U, r²SCAN+rVV10 can turn an insulating oxide or halide with moments into a metal.", "r²SCAN+rVV10 can give a metal moments that are too large, or that the real one lacks, and can choose the wrong order."], "structure": {"cell": {"a": 9.106, "b": 7.299, "c": 4.884, "beta": 102.49}, "sites": [["Bi", "2a", 0, 0, 0], ["Pd", "4i", 0.3781, 0, 0.7289], ["F", "4i", 0.1596, 0, 0.7095], ["F", "4i", 0.4038, 0, 0.2455], ["F", "8j", 0.1245, 0.23, 0.2613]], "relaxed_in": "r²SCAN+rVV10", "starting_structure": "a calculated one from the Alexandria database"}, "ground_state": {"method": "r²SCAN+rVV10", "program": "dft", "energy_above_hull_meV_per_atom": 118, "magnetic_order": "antiferromagnetic"}, "notes_on_the_results": {"notes": ["The anisotropy is not settled, since the spins' response to spin–orbit coupling could not be solved."]}, "run_times": {"this_calculation": ["r²SCAN single point with force-theorem magnetic anisotropy, stopped by an error (11 atoms, 288 k-points, spin-polarised): 80 s on 16 vCPUs (AMD EPYC)."]}}